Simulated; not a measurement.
{"series": "Ions by the loss of H from SiHFₙBr, in the gas", "what_changes": "the number of F ligands, n", "about": "These values are gathered from the members' own records, and the series may have further members that aren't given here. A pair of members is compared in the methods that have both. The methods disagree on it if two put it in opposite orders, each by more than any stated margin, and it's otherwise too close to tell if one is within that margin. Signs are counted likewise. A percentage is null where the mean size is within the margin. Agreement between methods doesn't show that they're right.", "quantities": [{"quantity": "the threshold at 0 K of dissociative attachment, with the electron on what is lost, in eV", "methods_and_checks": ["A threshold is the least energy that an electron has to bring for the parts at rest, with no barrier or resonance calculated, and a negative one means that the step gives out energy. Single points in PySCF, in a triple-zeta basis with diffuse functions (quadruple zeta for CCSD(T)), on ωB97X-D3(BJ) structures, with a shared spin–orbit shift and, unless the value is vertical, zero-point energy. A member may never have been made. Each ion has the lowest form that any start reached. Other isomers weren't searched for, and may lie lower. Thresholds of attachment aren't checked against measurements."], "members": [{"member": "e⁻ + SiHBr → SiBr + H⁻", "ωB97M-V": 2.35, "PBE0-D3(BJ)": 2.34, "r²SCAN-D4": 2.26, "B2GP-PLYP-D3(BJ)": 2.47, "CCSD(T)": 2.35}, {"member": "e⁻ + SiHFBr → SiFBr + H⁻", "ωB97M-V": 0.97, "PBE0-D3(BJ)": 1.38, "r²SCAN-D4": 1.43, "B2GP-PLYP-D3(BJ)": 1.38, "CCSD(T)": 1.16}, {"member": "e⁻ + SiHF2Br → SiF2Br + H⁻", "ωB97M-V": 3.32, "PBE0-D3(BJ)": 3.26, "r²SCAN-D4": 3.17, "B2GP-PLYP-D3(BJ)": 3.46, "CCSD(T)": 3.38}], "agreement": {"margin": 0.05, "all methods": {"on_each_member's_sign": {"agree": 3, "disagree": 0}, "on_each_pair's_order": {"agree": 3, "disagree": 0}}, "PBE0-D3(BJ) against ωB97M-V": {"on_each_member's_sign": {"agree": 3, "disagree": 0}, "on_each_pair's_order": {"agree": 3, "disagree": 0}, "mean_difference": 0.113, "mean_absolute_difference_as_percent_of_the_mean_size": 7.2, "mean_absolute_difference_in_changes_between_members_as_percent_of_their_mean_size": 20.0}, "r²SCAN-D4 against ωB97M-V": {"on_each_member's_sign": {"agree": 3, "disagree": 0}, "on_each_pair's_order": {"agree": 3, "disagree": 0}, "mean_difference": 0.0733, "mean_absolute_difference_as_percent_of_the_mean_size": 10.5, "mean_absolute_difference_in_changes_between_members_as_percent_of_their_mean_size": 26.0}, "B2GP-PLYP-D3(BJ) against ωB97M-V": {"on_each_member's_sign": {"agree": 3, "disagree": 0}, "on_each_pair's_order": {"agree": 3, "disagree": 0}, "mean_difference": 0.223, "mean_absolute_difference_as_percent_of_the_mean_size": 10.1, "mean_absolute_difference_in_changes_between_members_as_percent_of_their_mean_size": 12.3}, "CCSD(T) against ωB97M-V": {"on_each_member's_sign": {"agree": 3, "disagree": 0}, "on_each_pair's_order": {"agree": 3, "disagree": 0}, "mean_difference": 0.0833, "mean_absolute_difference_as_percent_of_the_mean_size": 3.8, "mean_absolute_difference_in_changes_between_members_as_percent_of_their_mean_size": 8.1}}}, {"quantity": "the threshold at 0 K of dissociative ionisation, in eV", "methods_and_checks": ["A threshold is the least energy that an electron has to bring for the parts at rest, with no barrier or resonance calculated, and a negative one means that the step gives out energy. Single points in PySCF, in a triple-zeta basis with diffuse functions (quadruple zeta for CCSD(T)), on ωB97X-D3(BJ) structures, with a shared spin–orbit shift and, unless the value is vertical, zero-point energy. A member may never have been made. Each ion has the lowest form that any start reached. Other isomers weren't searched for, and may lie lower. The check that follows covers only the members that are marked as within it. On 16 measured thresholds of dissociative ionisation (of halomethanes, three hydrides and three carbonyls), ωB97M-V is off by a mean of 0.25 eV (2.1%), which passes the limit of 3% that was set beforehand, as do its trends."], "members": [{"member": "e⁻ + SiHBr → SiBr⁺ + H + 2 e⁻", "ωB97M-V": 10.22, "PBE0-D3(BJ)": 10.31, "r²SCAN-D4": 10.36, "B2GP-PLYP-D3(BJ)": 10.21, "CCSD(T)": 10.34}, {"member": "e⁻ + SiHFBr → SiFBr⁺ + H + 2 e⁻", "ωB97M-V": 11.61, "PBE0-D3(BJ)": 11.68, "r²SCAN-D4": 11.7, "B2GP-PLYP-D3(BJ)": 11.64, "CCSD(T)": 11.75}, {"member": "e⁻ + SiHF2Br → SiF2Br⁺ + H + 2 e⁻", "ωB97M-V": 12.38, "PBE0-D3(BJ)": 12.34, "r²SCAN-D4": 12.37, "B2GP-PLYP-D3(BJ)": 12.34, "CCSD(T)": 12.45}], "agreement": {"margin": 0.05, "all methods": {"on_each_member's_sign": {"agree": 3, "disagree": 0}, "on_each_pair's_order": {"agree": 3, "disagree": 0}}, "PBE0-D3(BJ) against ωB97M-V": {"on_each_member's_sign": {"agree": 3, "disagree": 0}, "on_each_pair's_order": {"agree": 3, "disagree": 0}, "mean_difference": 0.04, "mean_absolute_difference_as_percent_of_the_mean_size": 0.6, "mean_absolute_difference_in_changes_between_members_as_percent_of_their_mean_size": 6.0}, "r²SCAN-D4 against ωB97M-V": {"on_each_member's_sign": {"agree": 3, "disagree": 0}, "on_each_pair's_order": {"agree": 3, "disagree": 0}, "mean_difference": 0.0733, "mean_absolute_difference_as_percent_of_the_mean_size": 0.7, "mean_absolute_difference_in_changes_between_members_as_percent_of_their_mean_size": 6.9}, "B2GP-PLYP-D3(BJ) against ωB97M-V": {"on_each_member's_sign": {"agree": 3, "disagree": 0}, "on_each_pair's_order": {"agree": 3, "disagree": 0}, "mean_difference": -0.00667, "mean_absolute_difference_as_percent_of_the_mean_size": 0.2, "mean_absolute_difference_in_changes_between_members_as_percent_of_their_mean_size": 3.2}, "CCSD(T) against ωB97M-V": {"on_each_member's_sign": {"agree": 3, "disagree": 0}, "on_each_pair's_order": {"agree": 3, "disagree": 0}, "mean_difference": 0.11, "mean_absolute_difference_as_percent_of_the_mean_size": 1.0, "mean_absolute_difference_in_changes_between_members_as_percent_of_their_mean_size": 3.2}}}, {"quantity": "the threshold at 0 K of dissociative attachment, with the electron on what remains, in eV", "methods_and_checks": ["A threshold is the least energy that an electron has to bring for the parts at rest, with no barrier or resonance calculated, and a negative one means that the step gives out energy. Single points in PySCF, in a triple-zeta basis with diffuse functions (quadruple zeta for CCSD(T)), on ωB97X-D3(BJ) structures, with a shared spin–orbit shift and, unless the value is vertical, zero-point energy. A member may never have been made. Each ion has the lowest form that any start reached. Other isomers weren't searched for, and may lie lower. Thresholds of attachment aren't checked against measurements."], "members": [{"member": "e⁻ + SiHBr → SiBr⁻ + H", "ωB97M-V": 1.88, "PBE0-D3(BJ)": 1.5, "r²SCAN-D4": 1.46, "B2GP-PLYP-D3(BJ)": 1.69, "CCSD(T)": 1.72}, {"member": "e⁻ + SiHFBr → SiFBr⁻ + H", "ωB97M-V": 0.9, "PBE0-D3(BJ)": 0.9, "r²SCAN-D4": 1.01, "B2GP-PLYP-D3(BJ)": 0.97, "CCSD(T)": 0.97}, {"member": "e⁻ + SiHF2Br → SiF2Br⁻ + H", "ωB97M-V": 1.2, "PBE0-D3(BJ)": 1.21, "r²SCAN-D4": 1.32, "B2GP-PLYP-D3(BJ)": 1.29, "CCSD(T)": 1.34}], "agreement": {"margin": 0.05, "all methods": {"on_each_member's_sign": {"agree": 3, "disagree": 0}, "on_each_pair's_order": {"agree": 3, "disagree": 0}}, "PBE0-D3(BJ) against ωB97M-V": {"on_each_member's_sign": {"agree": 3, "disagree": 0}, "on_each_pair's_order": {"agree": 3, "disagree": 0}, "mean_difference": -0.123, "mean_absolute_difference_as_percent_of_the_mean_size": 9.8, "mean_absolute_difference_in_changes_between_members_as_percent_of_their_mean_size": 39.8}, "r²SCAN-D4 against ωB97M-V": {"on_each_member's_sign": {"agree": 3, "disagree": 0}, "on_each_pair's_order": {"agree": 3, "disagree": 0}, "mean_difference": -0.0633, "mean_absolute_difference_as_percent_of_the_mean_size": 16.3, "mean_absolute_difference_in_changes_between_members_as_percent_of_their_mean_size": 55.1}, "B2GP-PLYP-D3(BJ) against ωB97M-V": {"on_each_member's_sign": {"agree": 3, "disagree": 0}, "on_each_pair's_order": {"agree": 3, "disagree": 0}, "mean_difference": -0.01, "mean_absolute_difference_as_percent_of_the_mean_size": 8.8, "mean_absolute_difference_in_changes_between_members_as_percent_of_their_mean_size": 28.6}, "CCSD(T) against ωB97M-V": {"on_each_member's_sign": {"agree": 3, "disagree": 0}, "on_each_pair's_order": {"agree": 3, "disagree": 0}, "mean_difference": 0.0167, "mean_absolute_difference_as_percent_of_the_mean_size": 9.3, "mean_absolute_difference_in_changes_between_members_as_percent_of_their_mean_size": 30.6}}}]}